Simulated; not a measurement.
{"about": "The threshold displacement energy is the least kinetic energy that one atom of a crystal has to be given for a defect to be left behind. It decides which ions and electrons damage the crystal in plasma etching, ion implantation and electron microscopy, and it depends strongly on the direction of the kick.", "case": "In, bonded to 4 As, in InGaAs2 (CuAu-ordered zinc blende structure), kicked in one direction (random direction 4, along [0.78 1 0.24], 28° from pointing at a bonded neighbour)", "series": ["Displacing In, bonded to 4 As, in InGaAs2 (CuAu-ordered zinc blende structure), as the kick's direction (indexed in pseudo-cubic axes) changes", "Displacing an atom A, bonded to 4 Z, in crystals AXZ2 of the CuAu-ordered zinc blende structure, with the kick's direction fixed (random direction 4, along [0.78 1 0.24], 28° from pointing at a bonded neighbour), as the crystal changes"], "method": "Born–Oppenheimer molecular dynamics in r²SCAN, in VASP (plane waves to 300 eV, the PAW files In_d_GW, Ga, As, one mean-value k-point, no spin, and Gaussian smearing of 0.1 eV), in a cell of 144 atoms at the lattice constants of r²SCAN. One atom of the relaxed crystal is given the kick, and our own velocity Verlet integrator moves the atoms on VASP's forces. Friction on the half of the atoms that lie farthest from the kick stands in for the rest of the crystal. A trajectory ends once every atom is back on a site of its own element, though not necessarily its first one, or once the damage has stopped changing. What is left is then relaxed, and counts as damage if an atom is still out of place and the cell lies over 0.5 eV above the perfect one. The kick is raised in strides of 20%, or more while no atom gets far, and the first stride that leaves damage is halved. Where an atom first went over 1.8 bonds and came back, at under two thirds of the threshold, the kicks 9.5% on either side are tried too. This ordered crystal stands in for the alloy in chips, which is random.", "limits": "The nuclei are classical and start at rest, with no thermal or zero-point motion, which would blur the threshold. The electrons stay in their lowest state without spin, so excited states and doping play no part. The cell as a whole is neutral, though a vacancy and an interstitial in it can take opposite charges. Damage counts as lasting if it's still there at the end, however small the barrier to its healing, so much of it may not survive at room temperature. A stronger kick doesn't always leave more damage, and a narrow window of damage can be missed between the kicks that were tried, or below them.", "tests_of_the_method": "The cell's size, the friction and the rules for ending a trajectory were tested without DFT, on 180 thresholds in eight classical models of Si, diamond, SiC, GaN, CdTe, quartz and MgO, against longer runs in cells of about 4,000 atoms with no friction, and with the damage relaxed in both. Of the thresholds for any damage, 60% were the same and 86% within 20%, but 8% differed by over a factor of 1.5, and those for a vacancy and an interstitial did about as well. In the same models a search in steps of 9.5% found a lower window of damage in a tenth of the cases, a median 30% lower. The PAW files' errors at short range are from two free atoms' energy in r²SCAN, in VASP at 400 eV, less that with all electrons, in PySCF. Of 24 relaxed vacancy–interstitial pairs that were drawn at random (in Al2O3, AlN, GaAs, Ge, MgO, Si3N4, SiC, SiGe, SiO2), and run for 0.5 ps at about 250 K, 24 lasted. ", "lab_check": "In tetrahedral semiconductors this method passed its check against measurements. It sets r²SCAN's least threshold for a vacancy and an interstitial, over 10 to 16 directions, against one study's least threshold for each atom, as measured by irradiation with electrons: Si in Si, 10.4 against 12.9 eV (−19%, Loferski and Rappaport, Phys. Rev. 111, 432 (1958)); Ge in Ge, 9.52 against 14.5 eV (−34%, Loferski and Rappaport, Phys. Rev. 111, 432 (1958)); C in diamond, 31.1 against 35 eV (−11%, Phys. Rev. B 14, 3690 (1976)); C in SiC (3C), 18 against 21 eV (−14%, Limoge, C. R. Physique 9, 370 (2008)); As in GaAs, 10.4 against 10 eV (+4%, Barry et al., IEEE Trans. Nucl. Sci. 37, 1726 (1990)); P in InP, 10.4 against 8 eV (+30%, Massarani and Bourgoin, Phys. Rev. B 34, 2470 (1986)); Ga in GaN, 23.7 against 19 eV (+25%, IEEE Trans. Nucl. Sci. (2002)). The median error is 19%, against a pass mark of 25%. Of the 13 pairs whose measured values differ by a factor of 1.5 or more, 11 are in the right order, against a mark of 80%, and the error in their log ratios is 32% of those ratios' size, against a mark of 50%. Our rule for an empty site was changed after InP's first results had been seen. That is 7 of the 14 atoms that were planned, and the rest were left out for their cost and their little use in chips. Indium in InP wasn't among them, as its two measurements disagree (3 to 4 eV, and 6.7), but our 10.4 eV is at least 55% over both, and with 6.7 the pairs' order would just miss its mark. Our damage may be among any element and has to last only a picosecond or less, whereas a measurement is put down to one element, and sees only defects that last far longer.", "crystal_in_r²SCAN": {"name": "InGaAs2 (CuAu-ordered zinc blende structure)", "axes_in_which_directions_are_indexed_Å": {"a": [4.153, 4.153, 0.0], "b": [-4.153, 4.153, 0.0], "c": [0.0, 0.0, 5.921]}, "volume_per_atom_Å³": 25.53, "masses_Da": {"In": 114.82, "Ga": 69.72, "As": 74.92}, "shortest_distance_between_the_supercell's_images_Å": 17.2, "the_struck_atom's_bonds_Å": {"As": [2.62, 2.62, 2.62, 2.62]}, "the_struck_atom's_Bader_charge": 0.78, "mean_Bader_charges": {"In": 0.78, "Ga": 0.68, "As": -0.73}}, "direction": {"name": "random direction 4, along [0.78 1 0.24], 28° from pointing at a bonded neighbour", "unit_vector": [-0.121, 0.975, 0.187], "atoms_near_its_line": [{"element": "As", "ahead_Å": 2.32, "aside_Å": 1.21}, {"element": "In", "ahead_Å": 4.05, "aside_Å": 0.93}]}, "threshold_displacement_energy_in_r²SCAN": {"for_any_lasting_damage": {"eV": 64.5, "between_eV": [61.6, 67.5]}, "for_a_vacancy_and_an_interstitial": {"eV": 70.8, "between_eV": [67.5, 74.0]}, "about": "Each is the middle of the two kicks that it lies between. The second needs an empty site: one that is left over when as many sites as possible are each given an atom of their own, within 0.8 of their shortest bond, or 0.65 for an atom of another element that has a nearer site. The second is usually sought up to three times the first, or 153 eV. The first also counts switched bonds and swapped atoms, if they cost over 0.5 eV. Either counts damage among any of the crystal's elements, and not only the struck one."}, "kicks_tried_in_r²SCAN": [{"kick_eV": 6.91, "outcome": "no damage: the crystal healed", "farthest_move_of_the_struck_atom_Å": 1.92, "most_kinetic_energy_of_another_atom_eV": 2.8, "fs": 567, "steps": 92, "drift_in_energy_as_percent_of_the_kick": 1.0}, {"kick_eV": 8.29, "outcome": "no damage: the crystal healed", "farthest_move_of_the_struck_atom_Å": 2.12, "most_kinetic_energy_of_another_atom_eV": 3.3, "fs": 597, "steps": 99, "drift_in_energy_as_percent_of_the_kick": 1.4}, {"kick_eV": 9.95, "outcome": "no damage: the crystal healed", "farthest_move_of_the_struck_atom_Å": 2.31, "most_kinetic_energy_of_another_atom_eV": 4.0, "fs": 618, "steps": 103, "drift_in_energy_as_percent_of_the_kick": 2.2}, {"kick_eV": 11.9, "outcome": "no damage: the crystal healed", "farthest_move_of_the_struck_atom_Å": 2.5, "most_kinetic_energy_of_another_atom_eV": 4.7, "fs": 432, "steps": 78, "drift_in_energy_as_percent_of_the_kick": 1.0}, {"kick_eV": 14.3, "outcome": "no damage: the crystal healed", "farthest_move_of_the_struck_atom_Å": 2.69, "most_kinetic_energy_of_another_atom_eV": 5.6, "fs": 539, "steps": 95, "drift_in_energy_as_percent_of_the_kick": 0.6}, {"kick_eV": 17.2, "outcome": "no damage: the crystal healed", "farthest_move_of_the_struck_atom_Å": 2.87, "most_kinetic_energy_of_another_atom_eV": 6.6, "fs": 592, "steps": 101, "drift_in_energy_as_percent_of_the_kick": -0.2}, {"kick_eV": 20.6, "outcome": "no damage: the crystal healed", "farthest_move_of_the_struck_atom_Å": 3.18, "most_kinetic_energy_of_another_atom_eV": 7.8, "fs": 827, "steps": 137, "drift_in_energy_as_percent_of_the_kick": 1.6}, {"kick_eV": 24.8, "outcome": "no damage: the crystal healed", "farthest_move_of_the_struck_atom_Å": 3.56, "most_kinetic_energy_of_another_atom_eV": 9.1, "fs": 685, "steps": 130, "drift_in_energy_as_percent_of_the_kick": 0.9}, {"kick_eV": 29.7, "outcome": "no damage: the crystal healed", "farthest_move_of_the_struck_atom_Å": 3.87, "most_kinetic_energy_of_another_atom_eV": 10.5, "fs": 855, "steps": 165, "drift_in_energy_as_percent_of_the_kick": 0.3}, {"kick_eV": 35.7, "outcome": "no damage: the crystal healed", "farthest_move_of_the_struck_atom_Å": 4.13, "most_kinetic_energy_of_another_atom_eV": 12.1, "fs": 1036, "steps": 184, "drift_in_energy_as_percent_of_the_kick": 1.0}, {"kick_eV": 39.1, "outcome": "no damage: the crystal healed", "farthest_move_of_the_struck_atom_Å": 5.2, "most_kinetic_energy_of_another_atom_eV": 13.0, "fs": 1660, "steps": 265, "drift_in_energy_as_percent_of_the_kick": 0.8}, {"kick_eV": 42.8, "outcome": "no damage: the crystal healed", "farthest_move_of_the_struck_atom_Å": 4.99, "most_kinetic_energy_of_another_atom_eV": 13.8, "fs": 1518, "steps": 248, "drift_in_energy_as_percent_of_the_kick": 1.1}, {"kick_eV": 46.9, "outcome": "no damage: the crystal healed, after 2 In atoms had changed places", "farthest_move_of_the_struck_atom_Å": 5.09, "most_kinetic_energy_of_another_atom_eV": 14.7, "fs": 1500, "steps": 254, "drift_in_energy_as_percent_of_the_kick": 0.7}, {"kick_eV": 51.4, "outcome": "no damage: the crystal healed, after 2 In atoms had changed places", "farthest_move_of_the_struck_atom_Å": 5.6, "most_kinetic_energy_of_another_atom_eV": 15.7, "fs": 1166, "steps": 210, "drift_in_energy_as_percent_of_the_kick": 0.6}, {"kick_eV": 61.6, "outcome": "no damage: the crystal healed", "farthest_move_of_the_struck_atom_Å": 5.16, "most_kinetic_energy_of_another_atom_eV": 19.3, "fs": 1628, "steps": 277, "drift_in_energy_as_percent_of_the_kick": 0.9}, {"kick_eV": 67.5, "outcome": "damage with no empty site (atoms on another element's site: 1 As and 1 In)", "farthest_move_of_the_struck_atom_Å": 5.14, "most_kinetic_energy_of_another_atom_eV": 22.4, "stored_energy_eV": 2.73, "fs": 2252, "steps": 373, "drift_in_energy_as_percent_of_the_kick": 0.7}, {"kick_eV": 74.0, "outcome": "damage (empty sites: 1 As; atoms between sites or sharing one: 2 As; atoms on another element's site: 1 As and 2 Ga and 1 In)", "farthest_move_of_the_struck_atom_Å": 5.65, "most_kinetic_energy_of_another_atom_eV": 26.0, "stored_energy_eV": 6.93, "fs": 2254, "steps": 371, "drift_in_energy_as_percent_of_the_kick": 0.7}], "course_of_the_weakest_damaging_kick_in_r²SCAN": {"kick_eV": 67.5, "columns": ["fs", "the struck atom's distance from its site, Å", "its kinetic energy, eV", "the cell's potential energy, eV"], "rows": [[7.45, 0.79, 63.11, 4.26], [9.65, 1.01, 59.04, 7.95], [15.6, 1.56, 45.33, 15.53], [22.26, 2.1, 39.17, 10.89], [32.88, 2.8, 19.21, 21.99], [49.88, 3.33, 8.5, 18.63], [73.52, 3.56, 2.18, 23.44], [110.01, 3.69, 1.29, 31.55], [165.84, 3.84, 0.56, 42.15], [250.33, 4.17, 0.32, 42.45], [370.78, 5.07, 0.26, 36.59], [562.21, 4.81, 0.5, 26.58], [838.92, 2.79, 0.91, 24.27], [1254.87, 1.03, 0.48, 15.83], [1877.37, 0.66, 0.21, 10.05]], "highest_potential_energy": {"eV": 45.09, "as_percent_of_the_kick": 67, "fs": 206.3, "the_struck_atom's_distance_from_its_site_Å": 3.95}, "most_kinetic_energy_of_another_atom": {"element": "In", "eV": 22.39, "fs": 44.6}, "closest_approaches_Å": {"As–As": 2.03, "As–Ga": 1.84, "As–In": 1.66, "Ga–Ga": 2.72, "Ga–In": 2.16, "In–In": 1.71}, "error_of_the_PAW_files_for_two_free_atoms_that_close_as_percent_of_the_kick": {"As–As": 0.0, "As–Ga": 0.1, "As–In": -0.4, "Ga–In": -0.1, "In–In": -1.1}}, "what_it_leaves_in_r²SCAN": {"kick_eV": 67.5, "the_struck_atom_ends": "on its own site, 0.1 Å from its start", "empty_sites": [], "atoms_out_of_place": 2, "those_atoms": [{"atom": "another As (number 6)", "moved_Å": 2.65, "nearest_site": "In", "from_that_site_Å": 0.06, "neighbours_Å": [["As", 2.49], ["As", 2.49], ["As", 2.52], ["In", 2.67]]}, {"atom": "another In (number 4)", "moved_Å": 2.62, "nearest_site": "As", "from_that_site_Å": 0.01, "neighbours_Å": [["Ga", 2.55], ["Ga", 2.55], ["As", 2.67], ["In", 2.68]]}], "atoms_that_took_a_like_atom's_site": 1, "stored_energy_eV": 2.73, "stored_as_percent_of_the_kick": 4}, "what_the_weakest_kick_that_empties_a_site_leaves_in_r²SCAN": {"kick_eV": 74.0, "the_struck_atom_ends": "on another site of its own element, 4.2 Å from its start", "empty_sites": [{"element": "As", "from_the_struck_atom's_site_Å": 6.34}], "atoms_out_of_place": 6, "those_atoms": [{"atom": "another Ga (number 1)", "moved_Å": 4.24, "nearest_site": "In", "from_that_site_Å": 0.08, "from_the_nearest_empty_site_or_its_periodic_image_Å": 6.42, "neighbours_Å": [["As", 2.46], ["As", 2.46], ["As", 2.48], ["As", 2.49]]}, {"atom": "another In (number 4)", "moved_Å": 4.23, "nearest_site": "Ga", "from_that_site_Å": 0.2, "from_the_nearest_empty_site_or_its_periodic_image_Å": 8.69, "neighbours_Å": [["Ga", 2.56], ["As", 2.61], ["As", 2.63], ["As", 2.68]]}, {"atom": "another As (number 75)", "moved_Å": 2.81, "nearest_site": "As", "from_that_site_Å": 1.57, "from_the_nearest_empty_site_or_its_periodic_image_Å": 8.13, "shares_that_site_with_number": 35, "neighbours_Å": [["As", 2.36], ["Ga", 2.51], ["Ga", 2.51], ["In", 2.64]]}, {"atom": "another As (number 7)", "moved_Å": 2.47, "nearest_site": "Ga", "from_that_site_Å": 0.09, "from_the_nearest_empty_site_or_its_periodic_image_Å": 2.47, "neighbours_Å": [["As", 2.48], ["As", 2.5], ["As", 2.52]]}, {"atom": "another Ga (number 73)", "moved_Å": 2.4, "nearest_site": "As", "from_that_site_Å": 0.53, "from_the_nearest_empty_site_or_its_periodic_image_Å": 7.76, "neighbours_Å": [["Ga", 2.38], ["As", 2.51], ["In", 2.56], ["In", 2.8], ["In", 2.83]]}, {"atom": "another As (number 35)", "moved_Å": 1.3, "nearest_site": "As", "from_that_site_Å": 1.3, "from_the_nearest_empty_site_or_its_periodic_image_Å": 7.87, "shares_that_site_with_number": 75, "neighbours_Å": [["As", 2.36], ["Ga", 2.4], ["In", 2.58]]}], "atoms_that_took_a_like_atom's_site": 1, "stored_energy_eV": 6.93, "stored_as_percent_of_the_kick": 9}, "energies_by_method": {"about": "Single points in VASP, without spin, on the r²SCAN structures from the kick of 67.5 eV, each less the perfect cell's energy in the same method. They show how far the methods agree on the energies behind the threshold, and aren't thresholds themselves.", "potential_energy_of_its_highest_frame": {"r²SCAN": {"eV": 45.09}, "PBEsol": {"eV": 38.77, "percent_over_r²SCAN": -14.0}, "RPBE": {"eV": 41.97, "percent_over_r²SCAN": -6.9}, "HSE06": {"eV": 45.68, "percent_over_r²SCAN": 1.3}, "with_other_settings": {"r²SCAN on four k-points": {"eV": 44.78, "percent_over_r²SCAN": -0.7}}, "the_methods_agree_on_its_sign": true}, "energy_stored_in_the_relaxed_damage": {"r²SCAN": {"eV": 2.73}, "PBEsol": {"eV": 2.29, "percent_over_r²SCAN": -16.0}, "RPBE": {"eV": 2.44, "percent_over_r²SCAN": -10.5}, "HSE06": {"eV": 2.8, "percent_over_r²SCAN": 2.5}, "with_other_settings": {"r²SCAN on four k-points": {"eV": 2.75, "percent_over_r²SCAN": 0.5}}, "the_methods_agree_on_its_sign": true}, "spin": "In r²SCAN, a start from parallel moments on the atoms around the damage finds no lower state with spin."}, "projectiles_from_r²SCAN's_threshold_for_any_damage": {"about": "The least energy with which each could hand a free atom of this element 64.5 eV, in one head-on collision. These aren't a real ion's thresholds: it loses energy on its way in and pushes on several atoms at once, but in a compound can hand on more by way of another element's atom.", "ions_eV": {"H": 1870.0, "He": 495.0, "B": 205.0, "F": 132.0, "Ar": 84.2, "As": 67.5, "Xe": 64.8}, "electron_keV": 1420.0}, "doubts": ["Some of these results are doubtful; see the notes after them."], "structures": {"about": "Lengths are in Å, positions are Cartesian, and atoms are counted from 0.", "primitive_cell": {"symbols": ["In", "Ga", "As", "As"], "cell": [[4.1531, 0.0, 0.0], [0.0, 4.1531, 0.0], [0.0, 0.0, 5.9211]], "positions": [[0.0, 0.0, 0.0], [2.0765, 2.0765, 2.9606], [0.0, 2.0765, 1.5979], [2.0765, 0.0, 4.3232]]}, "struck_atom_of_the_primitive_cell": 0, "supercell_in_primitive_vectors": [[3, 0, 2], [0, 3, 2], [-3, 0, 2]], "struck_atom_of_the_supercell": {"number": 0, "starts_at": [-8.306, 0.0, 11.842]}, "supercell_after_the_kick_of_67.5_eV": {"symbols": ["In", "Ga", "As", "As", "In", "Ga", "As", "As", "In", "Ga", "As", "As", "In", "Ga", "As", "As", "In", "Ga", "As", "As", "In", "Ga", "As", "As", "In", "Ga", "As", "As", "In", "Ga", "As", "As", "In", "Ga", "As", "As", "In", "Ga", "As", "As", "In", "Ga", "As", "As", "In", "Ga", "As", "As", "In", "Ga", "As", "As", "In", "Ga", "As", "As", "In", "Ga", "As", "As", "In", "Ga", "As", "As", "In", "Ga", "As", "As", "In", "Ga", "As", "As", "In", "Ga", "As", "As", "In", "Ga", "As", "As", "In", "Ga", "As", "As", "In", "Ga", "As", "As", "In", "Ga", "As", "As", "In", "Ga", "As", "As", "In", "Ga", "As", "As", "In", "Ga", "As", "As", "In", "Ga", "As", "As", "In", "Ga", "As", "As", "In", "Ga", "As", "As", "In", "Ga", "As", "As", "In", "Ga", "As", "As", "In", "Ga", "As", "As", "In", "Ga", "As", "As", "In", "Ga", "As", "As", "In", "Ga", "As", "As", "In", "Ga", "As", "As"], "cell": [[12.4592, 0.0, 11.8422], [0.0, 12.4592, 11.8422], [-12.4592, 0.0, 11.8422]], "positions": [[-8.31, 0.02, 11.74], [-6.15, 2.13, 14.8], [-8.31, 6.17, 13.31], [-6.2, 0.02, 16.17], [-8.31, 2.08, 13.45], [-6.2, 6.17, 14.78], [-8.3, 4.17, 11.78], [-6.17, 4.17, 16.22], [-8.3, 4.16, 17.74], [-6.23, 6.23, 20.73], [-8.31, 6.22, 19.36], [-6.22, 4.15, 22.08], [-8.31, 8.29, 17.75], [-6.2, 10.34, 20.68], [-8.31, 10.36, 19.35], [-6.23, 8.3, 22.09], [-4.17, 0.01, 5.94], [-2.09, 2.07, 8.89], [-4.18, 2.1, 7.55], [-2.09, -0.01, 10.24], [-4.16, 0.0, 11.84], [-2.01, 2.07, 14.8], [-4.07, 2.06, 13.47], [-2.06, 0.01, 16.19], [-4.15, -0.01, 17.77], [-2.07, 2.07, 20.73], [-4.14, 2.08, 19.37], [-2.07, -0.01, 22.09], [-4.18, 4.14, 11.9], [-2.05, 6.22, 14.81], [-4.13, 6.24, 13.44], [-2.06, 4.15, 16.18], [-4.11, 4.19, 17.81], [-2.05, 6.25, 20.75], [-4.13, 6.26, 19.39], [-2.03, 4.16, 22.09], [-4.15, 8.32, 11.85], [-2.07, 10.39, 14.81], [-4.15, 10.39, 13.45], [-2.06, 8.3, 16.16], [-4.15, 8.27, 17.72], [-2.08, 10.37, 20.72], [-4.14, 10.35, 19.32], [-2.08, 8.32, 22.1], [-4.16, 8.31, 23.69], [-2.08, 10.39, 26.66], [-4.16, 10.39, 25.29], [-2.1, 8.3, 28.0], [0.01, 0.0, 0.0], [1.99, 2.14, 2.96], [-0.09, 2.06, 1.62], [2.05, 0.03, 4.32], [0.0, -0.01, 5.93], [2.08, 2.08, 8.87], [-0.02, 2.08, 7.52], [2.07, 0.01, 10.23], [0.0, 0.0, 11.83], [2.1, 2.07, 14.79], [0.04, 2.08, 13.43], [2.08, 0.0, 16.17], [0.02, 0.01, 17.79], [2.12, 2.02, 20.75], [0.03, 2.1, 19.39], [2.05, -0.07, 22.04], [-0.04, 4.18, 5.97], [2.08, 6.23, 8.89], [-0.02, 6.25, 7.55], [2.07, 4.15, 10.24], [-0.02, 4.15, 11.83], [2.09, 6.23, 14.8], [0.01, 6.23, 13.43], [2.08, 4.15, 16.16], [0.02, 4.16, 17.77], [2.11, 6.28, 20.72], [0.02, 6.23, 19.38], [2.17, 4.19, 22.14], [0.02, 4.13, 23.74], [2.04, 6.17, 26.63], [-0.02, 6.24, 25.28], [2.02, 4.17, 28.07], [0.01, 8.31, 11.85], [2.09, 10.41, 14.8], [0.0, 10.39, 13.45], [2.08, 8.31, 16.15], [0.01, 8.3, 17.77], [2.08, 10.41, 20.7], [-0.01, 10.38, 19.36], [2.07, 8.34, 22.09], [-0.01, 8.32, 23.69], [2.07, 10.38, 26.65], [0.0, 10.39, 25.29], [2.1, 8.27, 27.96], [0.0, 8.27, 29.56], [2.05, 10.34, 32.52], [-0.02, 10.35, 31.16], [2.08, 8.3, 33.93], [4.15, 0.02, 5.88], [6.23, 2.08, 8.87], [4.15, 2.08, 7.5], [6.23, 0.01, 10.24], [4.15, -0.01, 11.83], [6.21, 2.07, 14.8], [4.15, 2.07, 13.43], [6.23, 0.0, 16.17], [4.15, -0.03, 17.76], [6.19, 2.02, 20.75], [4.15, 2.07, 19.35], [6.25, -0.07, 22.04], [4.15, 4.15, 11.83], [6.22, 6.23, 14.8], [4.15, 6.22, 13.43], [6.22, 4.15, 16.16], [4.15, 4.15, 17.76], [6.2, 6.29, 20.72], [4.15, 6.25, 19.34], [6.14, 4.2, 22.13], [4.15, 8.32, 11.86], [6.22, 10.41, 14.8], [4.15, 10.41, 13.42], [6.23, 8.31, 16.15], [4.15, 8.33, 17.74], [6.23, 10.41, 20.7], [4.15, 10.4, 19.34], [6.24, 8.34, 22.09], [4.15, 8.34, 23.65], [6.23, 10.38, 26.65], [4.15, 10.38, 25.29], [6.2, 8.28, 27.96], [8.31, 0.0, 11.83], [10.31, 2.07, 14.8], [8.26, 2.08, 13.43], [10.36, 0.01, 16.18], [8.33, 4.15, 11.83], [10.35, 6.22, 14.81], [8.29, 6.22, 13.43], [10.37, 4.15, 16.18], [8.29, 4.16, 17.77], [10.36, 6.25, 20.75], [8.29, 6.23, 19.38], [10.33, 4.16, 22.09], [8.29, 8.3, 17.77], [10.39, 10.38, 20.72], [8.31, 10.38, 19.36], [10.38, 8.32, 22.1]]}}, "notes_on_the_results": {"doubts": ["At 67.5 eV the atoms were still rearranging when the time ran out.", "At 74.0 eV the interstitial went so far that it ends nearer a periodic image of its vacancy than the vacancy itself.", "At 74.0 eV the atoms were still rearranging when the time ran out."]}, "run_times": ["r²SCAN relaxation of the crystal's own cell in VASP (4 atoms): 435 s on 16 vCPUs (Intel Xeon).", "r²SCAN relaxation in VASP (144 atoms): 983 s on 32 vCPUs (AMD EPYC).", "a leg of a r²SCAN trajectory in VASP, 108 runs (144 atoms): 629 to 3,952 s each on 32 vCPUs (AMD EPYC, Intel Xeon).", "r²SCAN relaxation after a trajectory, in VASP, 2 runs (144 atoms): 849 to 1,529 s each on 32 vCPUs (AMD EPYC).", "single points in VASP (r²SCAN, PBEsol, RPBE), 3 runs (144 atoms): 372 to 635 s each on 32 vCPUs (AMD EPYC, Intel Xeon).", "single point in VASP (r²SCAN), 4 runs (144 atoms): 482 to 1,268 s each on 32 vCPUs (AMD EPYC, Intel Xeon).", "single points in VASP (r²SCAN, HSE06), 3 runs (144 atoms): 8,226 to 11,031 s each on 32 vCPUs (AMD EPYC).", "r²SCAN single point in VASP, with Bader's charges by critic2 (144 atoms): 457 s on 32 vCPUs (Intel Xeon)."]}